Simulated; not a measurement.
{"material": "amorphous Hf₆₂Al₃₈ oxide", "family": "amorphous high-κ oxides", "design": {"base": "Al", "second": "Hf", "second_percent": 62, "third": null, "third_percent": 0, "fourth": null, "fourth_percent": 0, "nitrogen": 0}, "nominal_atomic_percent": {"Al": 13.52, "Hf": 22.06, "O": 64.41}, "method": "One cell of this glass, which learned potentials quenched from the melt and DFT then relaxed. One cell's values scatter about the glass's. Springs kept the hot anions from pairing. So fast a quench leaves more disorder than a real glass has, and the composition may really crystallise or unmix. VASP then calculated the cells in r²SCAN+rVV10 at one k-point, without spin. A cell counts as relaxed if no force is over 0.15 eV/Å. A learned potential proposes how the ions follow a strain or a field, and directions in which it slides are pinned. That can leave one cell's modulus a fifth too high. The moduli are Voigt's averages, an upper bound. Neighbours are counted within 1.32 times the cation's usual distance to its three nearest anions, and their means are over the cations. The mean bond length averages each kind of bond's median. The formation energy is from the elements' crystals and molecules, whose runs had their own cutoff and k-meshes, with no correction. The electrons' responses are plain r²SCAN's. The spectrum is of independent electrons on a finer mesh, with the empty bands raised by HSE06's shift. Tauc's line is fitted where α is 30,000 to 200,000 per cm, and no gap is given where it ends well below the cells' lowest transitions. The index is at 633 nm, from ε∞ in a finite field, with that spectrum's dispersion.", "check_against_measurements": {"summary": "Against measurements on dense films and bulk glasses of oxides and oxynitrides, this method's mean error, and its root-mean-square error in a change, were: density 1% low and 5% (45 cases); Young's modulus 18% low and 21% (29 cases); index 1% high and 3% (34 cases); dielectric constant κ 3% low and 37% (76 cases); Tauc gap 13% low and 23% (31 cases, and 1 with no value). Over amorphous materials of all sorts, they were 1% high and 2% for 50 bond lengths, and 1% high and 13% for 53 coordination numbers. No formation energy or thermal conductivity was compared.", "properties": {"density": {"bar": "met", "least_change_taken_as_resolved": "12%"}, "Young's modulus": {"bar": "missed, with an error in a change of 21% (23% among films), against a bar of 11% and 64% for predicting no change", "least_change_taken_as_resolved": "26%"}, "refractive index": {"bar": "missed, with an error in a change of 4.1% among films, against a bar of 3.5% and 19% for predicting no change", "least_change_taken_as_resolved": "7%"}, "dielectric constant κ": {"bar": "missed, with an error in a change of 37% (45% among films), against a bar of 15% and 90% for predicting no change", "least_change_taken_as_resolved": "57%"}, "Tauc gap": {"bar": "missed, with an error in a change of 23%, against a bar of 9% and 39% for predicting no change", "least_change_taken_as_resolved": "26%"}, "mean bond length": {"bar": "missed, with an error in a change of 2.7% among films, against a bar of 2% and 22% for predicting no change", "least_change_taken_as_resolved": "4%"}, "mean coordination number": {"bar": "missed, with an error in a change of 13% (15% among films), against a bar of 10% and 69% for predicting no change", "least_change_taken_as_resolved": "17%"}}}, "atoms_in_the_cell": {"Al": 14, "Hf": 23, "O": 67}, "density_g_per_cm3": 7.572, "youngs_modulus_gpa": 141.889, "mean_coordination": 5.838, "mean_bond_length_angstrom": 2.033, "formation_energy_ev_per_atom": -3.535, "static_dielectric_constant": 16.926, "refractive_index": 1.972, "tauc_gap_ev": 5.58, "bulk_modulus_gpa": 110.866, "shear_modulus_gpa": 55.137, "electronic_dielectric_constant": 3.79, "hse06_gap_between_levels_at_gamma_ev": 5.323, "failures": [], "structure_from_the_learned_potential": {"cubic_cell_side_angstrom": 10.694, "positions_angstrom": {"Al": [[6.052, 1.317, 0.993], [3.815, 10.045, 0.077], [6.436, 10.318, 3.25], [0.908, 10.525, 2.148], [8.142, 9.662, 9.861], [5.85, 2.523, 6.125], [0.969, 0.637, 4.942], [2.194, 10.679, 8.3], [8.426, 4.534, 9.324], [5.608, 8.828, 8.279], [7.557, 0.943, 8.355], [9.794, 6.049, 7.333], [9.222, 7.354, 10.27], [8.288, 4.877, 5.447]], "Hf": [[4.376, 10.549, 5.789], [10.361, 2.476, 7.302], [2.829, 3.646, 5.854], [3.297, 8.595, 3.353], [7.044, 7.756, 5.865], [5.944, 8.033, 1.259], [6.156, 4.936, 0.53], [3.662, 1.532, 3.256], [8.755, 5.334, 2.359], [0.115, 3.174, 3.772], [3.243, 7.11, 9.936], [2.029, 1.692, 0.357], [2.224, 7.229, 6.76], [7.736, 2.424, 3.319], [5.394, 5.726, 7.743], [4.817, 2.754, 9.133], [5.723, 5.626, 3.704], [1.961, 4.361, 9.461], [2.862, 4.673, 2.581], [1.109, 6.977, 1.612], [8.4, 0.031, 5.33], [10.4, 9.372, 7.421], [9.444, 2.176, 0.316]], "O": [[2.656, 0.294, 1.862], [8.812, 1.011, 7.158], [6.43, 0.83, 5.605], [6.819, 10.051, 8.749], [0.696, 3.197, 10.668], [6.958, 3.639, 5.238], [9.395, 6.016, 9.081], [2.621, 6.733, 2.982], [10.478, 10.223, 5.52], [2.594, 0.167, 4.614], [4.334, 8.953, 9.474], [9.634, 8.823, 9.286], [4.092, 4.549, 4.296], [9.523, 4.695, 4.197], [7.206, 9.152, 4.397], [6.989, 4.2, 2.607], [4.289, 2.001, 5.221], [3.607, 0.554, 7.465], [0.753, 4.905, 2.566], [7.08, 6.428, 1.731], [5.254, 6.707, 10.549], [3.919, 7.068, 7.906], [3.166, 2.796, 1.629], [4.635, 3.718, 7.037], [2.882, 2.466, 9.428], [5.769, 2.992, 0.158], [7.722, 1.806, 1.265], [8.502, 9.064, 6.622], [8.512, 0.677, 9.873], [5.494, 9.103, 6.545], [0.949, 2.273, 5.669], [6.335, 10.059, 1.479], [9.812, 6.782, 1.167], [5.194, 7.575, 3.19], [2.22, 3.1, 3.873], [3.131, 8.404, 5.339], [2.365, 5.583, 0.555], [6.546, 7.364, 8.027], [0.464, 1.064, 3.316], [0.577, 0.657, 7.972], [8.264, 6.269, 6.557], [5.66, 1.648, 2.748], [1.39, 3.585, 7.697], [7.728, 8.234, 0.061], [9.235, 2.994, 9.077], [0.162, 0.742, 0.799], [7.651, 6.206, 4.192], [1.738, 9.081, 7.69], [1.775, 6.191, 8.684], [1.183, 8.863, 2.631], [9.584, 4.323, 6.807], [3.939, 8.698, 1.248], [4.063, 4.73, 9.327], [4.77, 0.832, 10.558], [1.623, 7.973, 0.025], [6.702, 4.689, 8.995], [4.699, 10.22, 3.695], [4.72, 5.118, 1.908], [9.465, 3.122, 2.25], [8.311, 4.533, 0.388], [8.015, 0.436, 3.363], [0.114, 7.376, 6.837], [2.328, 10.639, 10.03], [5.613, 6.204, 5.792], [6.299, 2.054, 7.914], [2.136, 5.457, 5.86], [9.192, 2.128, 4.794]]}}, "structure_relaxed_by_dft": {"cubic_cell_side_angstrom": 10.68, "positions_angstrom": {"Al": [[6.05, 1.319, 0.984], [3.8, 10.032, 0.08], [6.436, 10.314, 3.235], [0.885, 10.508, 2.144], [8.118, 9.659, 9.868], [5.835, 2.523, 6.121], [0.969, 0.63, 4.932], [2.205, 0.012, 8.284], [8.429, 4.527, 9.298], [5.608, 8.814, 8.274], [7.545, 0.946, 8.358], [9.798, 6.053, 7.322], [9.214, 7.352, 10.248], [8.27, 4.885, 5.445]], "Hf": [[4.378, 10.532, 5.782], [10.318, 2.462, 7.238], [2.814, 3.632, 5.861], [3.291, 8.597, 3.341], [7.034, 7.746, 5.856], [5.93, 8.011, 1.248], [6.153, 4.912, 0.519], [3.655, 1.536, 3.253], [8.755, 5.325, 2.346], [0.129, 3.173, 3.773], [3.228, 7.095, 9.922], [1.999, 1.685, 0.364], [2.221, 7.231, 6.743], [7.737, 2.435, 3.34], [5.381, 5.715, 7.744], [4.78, 2.707, 9.109], [5.719, 5.612, 3.693], [1.947, 4.348, 9.441], [2.864, 4.675, 2.58], [1.101, 6.975, 1.614], [8.386, 0.011, 5.333], [10.389, 9.382, 7.422], [9.413, 2.206, 0.314]], "O": [[2.644, 0.278, 1.867], [8.814, 0.949, 7.177], [6.42, 0.83, 5.611], [6.807, 10.041, 8.74], [0.672, 3.205, 10.656], [6.952, 3.626, 5.222], [9.395, 6.011, 9.072], [2.62, 6.73, 2.968], [10.464, 10.207, 5.511], [2.594, 0.163, 4.609], [4.342, 8.935, 9.475], [9.619, 8.834, 9.286], [4.09, 4.54, 4.287], [9.474, 4.659, 4.182], [7.196, 9.144, 4.382], [6.983, 4.189, 2.59], [4.282, 2.002, 5.212], [3.645, 0.587, 7.482], [0.741, 4.907, 2.578], [7.074, 6.402, 1.709], [5.231, 6.683, 10.534], [3.905, 7.058, 7.894], [3.151, 2.787, 1.624], [4.623, 3.702, 7.034], [2.842, 2.45, 9.417], [5.772, 2.974, 0.131], [7.71, 1.813, 1.285], [8.492, 9.031, 6.615], [8.483, 0.69, 9.88], [5.494, 9.085, 6.541], [0.978, 2.266, 5.653], [6.331, 10.049, 1.464], [9.79, 6.771, 1.159], [5.189, 7.559, 3.179], [2.23, 3.103, 3.864], [3.151, 8.404, 5.332], [2.35, 5.577, 0.554], [6.534, 7.35, 8.021], [0.473, 1.078, 3.311], [0.592, 0.677, 7.941], [8.26, 6.27, 6.556], [5.654, 1.634, 2.747], [1.379, 3.578, 7.673], [7.71, 8.213, 0.057], [9.219, 2.985, 9.026], [0.134, 0.744, 0.806], [7.643, 6.209, 4.182], [1.757, 9.094, 7.665], [1.764, 6.186, 8.662], [1.166, 8.849, 2.637], [9.587, 4.335, 6.779], [3.929, 8.688, 1.25], [4.048, 4.7, 9.309], [4.754, 0.833, 10.542], [1.613, 7.974, 0.024], [6.707, 4.711, 8.995], [4.701, 10.209, 3.695], [4.716, 5.099, 1.897], [9.462, 3.102, 2.262], [8.333, 4.476, 0.381], [8.011, 0.454, 3.375], [0.12, 7.39, 6.83], [2.317, 10.622, 10.017], [5.621, 6.165, 5.789], [6.309, 2.07, 7.9], [2.134, 5.453, 5.839], [9.209, 2.118, 4.862]]}}, "run_times": ["melt and quench on the learned potential PET-MAD-S 1.6 (with VASP's single points, to correct its pressure), 4 runs (101 to 104 atoms): 3,769 to 8,519 s each on 4 vCPUs (AMD EPYC, Intel Xeon).", "r²SCAN+rVV10 relaxation in VASP, 6 runs (101 to 104 atoms): 342 to 562 s each on 16 vCPUs (AMD EPYC, Intel Xeon).", "r²SCAN response to a field in VASP, 4 runs (101 to 104 atoms): 656 to 1,629 s each on 16 vCPUs (AMD EPYC, Intel Xeon).", "r²SCAN+rVV10 force constants in VASP, 4 runs (101 to 104 atoms): 468 to 982 s each on 16 vCPUs (AMD EPYC, Intel Xeon).", "r²SCAN+rVV10 elastic constants in VASP, 6 runs (101 to 104 atoms): 790 to 1,553 s each on 16 vCPUs (AMD EPYC, Intel Xeon).", "HSE06 levels in VASP, 4 runs (101 to 104 atoms): 134 to 232 s each on 16 vCPUs (AMD EPYC, Intel Xeon).", "r²SCAN optical spectrum in VASP, 4 runs (101 to 104 atoms): 490 to 878 s each on 16 vCPUs (AMD EPYC, Intel Xeon).", "melt and quench on the learned potential PET-MAD-S 1.6, 2 runs (104 atoms): 3,423 to 3,674 s each on 4 vCPUs (Intel Xeon)."]}